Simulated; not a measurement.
{"formula": "InRuF6", "space_group": "C2/m", "property": "electric field gradients and quadrupole couplings", "method": {"name": "r²SCAN+rVV10", "program": "dft", "known_error": "In our tests on 74 crystals, none a known magnet or with a U, 83 quadrupole couplings lay typically 10% from the measured ones, but small ones can be far off, and in four salts with nearly degenerate d orbitals Fe's Mössbauer splittings were mostly 1.6 to 3 times too large."}, "notes": ["The gradients are for atoms at rest. Vzz is the tensor's principal value of largest size. A coupling is the size of eQVzz/h, for the isotope's tabulated quadrupole moment Q (Stone, IAEA, INDC(NDS)-0833, 2021). A site's number counts its element's sites in the structure's order.", "Spin–orbit coupling is left out, which can move the gradients at and beside In. In our tests it moved some heavy elements' by next to nothing, and Bi's in Bi₂Se₃ by over half.", "The gradients are those of the magnetic state, whose order, uneven filling of the orbitals or slight distortion can give a site a gradient or an asymmetry that the structure's symmetry forbids. Where it makes a site's atoms differ, the largest is given. An NQR line leaves out the hyperfine field of that order, which would split it.", "The remaining notes are on the crystal's structure and ground state.", "Without a U, the gap in r²SCAN+rVV10 of a compound with moments on an open d shell can be several times too narrow.", "r²SCAN+rVV10 can choose the wrong magnetic order, or give one to a crystal that really has none."], "caution": "Some of these results are doubtful; see the notes after them.", "structure": {"cell": {"a": 5.159, "b": 8.061, "c": 5.157, "beta": 102.66}, "sites": [["In", "2a", 0, 0, 0], ["Ru", "2d", 0, 0.5, 0.5], ["F", "4i", 0.23, 0, 0.717], ["F", "8j", 0.2264, 0.3424, 0.7562]], "relaxed_in": "r²SCAN+rVV10", "starting_structure": "a calculated one from the Alexandria database"}, "values": {"sites": {"In": {"Vzz_1e21_V_per_m2": -9.14, "asymmetry": 0.81, "Vzz_axis": "at 88° to its shortest bond (to F)", "isotope": "115In", "quadrupole_coupling_size_MHz": 171, "highest_NQR_line_MHz": 26.9}, "Ru": {"Vzz_1e21_V_per_m2": -16.4, "asymmetry": 0.18, "isotope": "101Ru", "quadrupole_coupling_size_MHz": 182, "highest_NQR_line_MHz": 54.3}, "F1": {"Vzz_1e21_V_per_m2": 17.1, "asymmetry": 0.17}, "F2": {"Vzz_1e21_V_per_m2": 10.6, "asymmetry": 0.88}}}, "ground_state": {"method": "r²SCAN+rVV10", "program": "dft", "energy_above_hull_meV_per_atom": 75, "magnetic_order": "antiferromagnetic"}, "notes_on_the_results": {"notes": ["By Löwdin's projections, In's p orbital along the axis of Vzz holds 0.35 electrons, and the two across it 0.30 each on average. These counts move charge from anions to cations, so they compare only between sites with like neighbours, and to about 0.03 electron. In our tests an imbalance of under 0.2 electron followed the gradient poorly.", "Where the asymmetry is near 1, Vzz's sign and axis say little.", "The remaining notes are on the crystal's structure and ground state.", "The ground state leaves out spin–orbit coupling, which is strong on Ru, and can change or remove the moments, and with them the order and any gap."]}, "run_times": {"this_property": ["r²SCAN+rVV10 single point with electric field gradients (16 atoms, 224 k-points, spin-polarised): 41 s on 16 vCPUs (Intel Xeon).", "r²SCAN+rVV10 single point (16 atoms, 224 k-points, spin-polarised): 56 s on 16 vCPUs (Intel Xeon).", "Together these used 26 vCPU-minutes."]}}